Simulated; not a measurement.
{"formula": "V3Ir2Pt", "space_group": "P4/mmm", "property": "magnetic ground state among collinear orders", "method": {"name": "r²SCAN", "program": "dft", "known_error": "On metals of V to Ni other than oxides and halides in our tests, it told rightly whether a magnet has a net moment or is an antiferromagnet in 82 of 96, made strong magnets' net moments 14% too large on average, and gave moments to 13 of 22 that have no magnetic order. Its competing phases and elements may have used any of our builds. Put on one zero, their energies agreed within 0.13 meV per atom in nine of ten, but about one magnetic run in fifty ended in another state."}, "notes": ["The moments are spins alone, and a site's is that within a sphere whose radius is about 0.4 of its atom's shortest bond.", "A label such as V1 counts that element's sites, in the structure's order.", "The values with spin–orbit coupling rest on a further run, with no atom moved and the spins started along c. All the others leave it out.", "Plain r²SCAN's moments in the antiferromagnetic metals that we tested were about right where the measured ones are large, but 1 to 2 μB too high where those are about 2 μB or less. Plain r²SCAN also gives moments, small or large, to many metals that have no magnetic order."], "caution": "Some of these results are doubtful; see the notes after them.", "structure": {"cell": {"a": 2.727, "c": 11.166}, "sites": [["V", "1a", 0, 0, 0], ["V", "2g", 0, 0, 0.3263], ["Ir", "2h", 0.5, 0.5, 0.1637], ["Pt", "1d", 0.5, 0.5, 0.5]], "relaxed_in": "r²SCAN", "starting_structure": "a calculated one from the Alexandria database"}, "values": {"magnetic_order": "antiferromagnetic", "kind_of_order_is_decided_in_this_method": true, "net_moment_μB_per_formula_unit": 0.0, "site_moments_μB": {"V1": [0.1, -0.1], "V2": [0.6, -0.6]}, "with_spin_orbit": {"sizes_of_spin_moments_μB": {"V": {"from": 0.08, "to": 0.57}}}, "without_it_on_the_same_k_points": {"sizes_of_spin_moments_μB": {"V": {"from": 0.08, "to": 0.58}}}, "list_of_orders": [{"order": "the ground state's order (spins opposed in all of the V2–V2 pairs at 2.72 Å, none at 3.84 Å and all at 3.88 Å)", "energy_meV_per_magnetic_atom": -6.4}, {"order": "spins opposed in all of the V2–V2 pairs at 2.72 Å, none at 3.84 Å and none at 3.88 Å", "energy_meV_per_magnetic_atom": -5.6}, {"order": "no moments", "energy_meV_per_magnetic_atom": 0}, {"order": "parallel spins (0.7 μB on only 1/3 of the V)", "energy_meV_per_magnetic_atom": 2.8}]}, "ground_state": {"method": "r²SCAN", "program": "dft", "energy_above_hull_meV_per_atom": 46}, "notes_on_the_results": {"notes": ["By their coarse meshes of k-points, the list's energies can be several meV off.", "Spins are opposed in all of the V2–V2 pairs at 2.73 Å and in none at 3.86 Å. DFT often gives a metal weak moments that the real one lacks, so this one's may not be real.", "This is the lowest state found from 15 collinear starts. The list's distances and energies, per magnetic atom, are from rougher runs with fewer k-points, on the structure relaxed from parallel spins. With the two compared states relaxed and with the full k-points, this state lies 6.0 meV per magnetic atom below the state without moments. The atoms that count as magnetic here are 2/3 of the V."]}}